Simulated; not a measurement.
{"formula": "BaSr3O4", "space_group": "Pm-3m", "property": "elastic stiffness", "method": {"name": "r²SCAN, from the stresses under strains of about 1% with the atoms relaxed, at 0 K", "program": "dft", "known_error": "In our tests of r²SCAN on semiconductors and insulators without moments, the bulk modulus was typically 6% from the measured one (167 crystals), and the shear modulus 4%, mostly too high (57)."}, "notes": ["The constants are the independent ones, in Voigt's notation.", "The first three moduli are a polycrystal's, as Hill's means of Reuss's and Voigt's bounds, and they give the sound speeds and the Debye temperature. The hydrostatic bulk modulus is a single crystal's, in the limit of zero pressure. The minimum conductivity is Cahill's estimate of what vibrations alone would carry in the same solid fully disordered, at high temperature, and isn't the crystal's.", "An elastically stable crystal can still have unstable vibrations.", "The remaining notes are on the crystal's structure and ground state.", "The gap in r²SCAN is typically 20 to 30% too narrow, by our tests."], "caution": "The crystal's structure or ground state is in some doubt; see the notes after the results.", "values": {"bulk_modulus_GPa": 87.7, "shear_modulus_GPa": 51.7, "young_modulus_GPa": 130, "poisson_ratio": 0.25, "elastically_stable": true, "elastic_constants_GPa": {"C11": 165, "C12": 49.1, "C44": 47.9}, "density_g_per_cm3": 5.26, "hydrostatic_bulk_modulus_GPa": 87.7, "bulk_modulus_bounds_GPa": [87.7, 87.7], "shear_modulus_bounds_GPa": [51.5, 51.9], "universal_anisotropy_index": 0.04, "bulk_over_shear_modulus": 1.7, "young_moduli_along_x_y_z_GPa": [142, 142, 142], "linear_compressibilities_along_x_y_z_per_TPa": [3.8, 3.8, 3.8], "longitudinal_sound_speed_km_per_s": 5.45, "transverse_sound_speed_km_per_s": 3.13, "mean_sound_speed_km_per_s": 3.48, "debye_temperature_K": 393, "minimum_lattice_thermal_conductivity_W_per_m_K": 0.94}, "structure": {"cell": {"a": 5.272}, "sites": [["Ba", "1a", 0, 0, 0], ["Sr", "3c", 0, 0.5, 0.5], ["O", "1b", 0.5, 0.5, 0.5], ["O", "3d", 0.5, 0, 0]], "relaxed_in": "r²SCAN", "starting_structure": "a calculated one from the Materials Project"}, "ground_state": {"method": "r²SCAN", "program": "dft", "energy_above_hull_meV_per_atom": 43, "magnetic_order": "none"}, "notes_on_the_results": {"notes": ["The remaining notes are on the crystal's structure and ground state.", "Another structure of this formula, one from Alexandria in space group Cmmm, lies 17 meV per atom below the crystal."]}, "run_times": {"this_property": ["r²SCAN relaxation in a fixed cell for the elastic constants, 2 runs (8 atoms, 128 k-points, 1 step): 5 to 7 s each on 4 vCPUs."]}}